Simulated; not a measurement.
{"series": "Mo(PF3)6*, on the clean faces of conductors", "what_changes": "the face", "about": "These values are gathered from the members' own records, and the series may have further members that aren't given here. A pair of members is compared in the methods that have both. The methods disagree on it if two put it in opposite orders, each by more than any stated margin, and it's otherwise too close to tell if one is within that margin. Signs are counted likewise. A percentage is null where the mean size is within the margin. Agreement between methods doesn't show that they're right.", "quantities": [{"quantity": "the energy of Mo(PF3)6(g) → Mo(PF3)6*, in eV", "methods_and_checks": ["Plane-wave PAW DFT. rev-vdW-DF2 made the structures and vibrations, from starts that learned potentials proposed, and r²SCAN+rVV10, optB88-vdW and RPBE are single points on those structures. optB88-vdW is close kin to rev-vdW-DF2, so their agreement shows little, and RPBE has no dispersion, so it binds large fragments too weakly. A star marks what is adsorbed. Each fragment is alone in its cell on a clean face, where a film that grows is crowded and rough. Energies are electronic, with no zero-point energy unless they say so. Against 9 binding energies of H, O and small molecules on Ru, Rh and Ir, derived from measurements, the mean absolute error was 0.33 eV (29% of the mean size) in rev-vdW-DF2, 0.49 (43%) in r²SCAN+rVV10, 0.33 (29%) in optB88-vdW and 0.29 (25%) in RPBE. In rev-vdW-DF2, all of them were too strong. RPBE's error is mostly that of NH₃ and two alkanes, which it binds too weakly or not at all. In rev-vdW-DF2, 7 differences between them of over 0.2 eV (0.61 on average) were 25% off, and 100% had the right sign. So rev-vdW-DF2 missed our pass mark (0.2 eV and 25%, with differences under 50% off and 85% right in sign). Trends between faces are barely tested. No measured case had a halogen, a precursor or a large ligand, or was on Mo or a compound. In all 26 whole reactions that were checked against tabulated enthalpies (of metal halides, carbonyls and RuO₄), all four methods put the way from the gaseous precursor to the film too far uphill, by a mean 1.6 to 1.9 eV a molecule (47% to 57% of the mean size). Their spread doesn't show this error, and how it's shared among the steps is unknown."], "members": [{"member": "Mo(110)", "rev-vdW-DF2": -0.44, "r²SCAN+rVV10": -0.66, "optB88-vdW": -0.65, "RPBE": 0.37}, {"member": "Mo₃Si(110)", "rev-vdW-DF2": -0.48, "r²SCAN+rVV10": -0.65, "optB88-vdW": -0.7, "RPBE": 0.36}, {"member": "Mo₅Si₃(110)", "rev-vdW-DF2": -0.48, "r²SCAN+rVV10": -0.59, "optB88-vdW": -0.69, "RPBE": 0.26}, {"member": "hexagonal MoSi₂(10-11)", "rev-vdW-DF2": -0.5, "r²SCAN+rVV10": -0.62, "optB88-vdW": -0.72, "RPBE": 0.35}, {"member": "tetragonal MoSi₂(110)", "rev-vdW-DF2": -0.57, "r²SCAN+rVV10": -0.77, "optB88-vdW": -0.79, "RPBE": 0.43}, {"member": "tetragonal MoSi₂(112)", "rev-vdW-DF2": -0.51, "r²SCAN+rVV10": -0.64, "optB88-vdW": -0.73, "RPBE": 0.34}, {"member": "β-Mo₂N(001)", "rev-vdW-DF2": -0.58, "r²SCAN+rVV10": -0.91, "optB88-vdW": -0.82, "RPBE": 0.47}], "agreement": {"margin": 0.05, "all methods but RPBE": {"on_each_member's_sign": {"agree": 7, "disagree": 0}, "on_each_pair's_order": {"agree": 10, "disagree": 0, "too_close_to_tell": 11}}, "all methods": {"on_each_member's_sign": {"agree": 0, "disagree": 7}, "on_each_pair's_order": {"agree": 0, "disagree": 12, "too_close_to_tell": 9}}, "r²SCAN+rVV10 against rev-vdW-DF2": {"on_each_member's_sign": {"agree": 7, "disagree": 0}, "on_each_pair's_order": {"agree": 10, "disagree": 0, "too_close_to_tell": 11}, "mean_difference": -0.183, "mean_absolute_difference_as_percent_of_the_mean_size": 36.0, "mean_absolute_difference_in_changes_between_members_as_percent_of_their_mean_size": 147.6}, "optB88-vdW against rev-vdW-DF2": {"on_each_member's_sign": {"agree": 7, "disagree": 0}, "on_each_pair's_order": {"agree": 12, "disagree": 0, "too_close_to_tell": 9}, "mean_difference": -0.22, "mean_absolute_difference_as_percent_of_the_mean_size": 43.3, "mean_absolute_difference_in_changes_between_members_as_percent_of_their_mean_size": 17.5}, "RPBE against rev-vdW-DF2": {"on_each_member's_sign": {"agree": 0, "disagree": 7}, "on_each_pair's_order": {"agree": 0, "disagree": 10, "too_close_to_tell": 11}, "mean_difference": 0.877, "mean_absolute_difference_as_percent_of_the_mean_size": 172.5, "mean_absolute_difference_in_changes_between_members_as_percent_of_their_mean_size": 209.5}}}]}